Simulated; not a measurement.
{"formula": "Y4ON3", "space_group": "Pm-3m", "property": "optical response and colour of a metal", "method": {"name": "r²SCAN", "program": "dft", "known_error": "In our tests on 21 metals, its reflectance near 633 nm missed the measured one by 4 percentage points in the median, but by 19 to 28 in copper, TiN and AuAl₂, and in an earlier test by 38 in VN."}, "notes": ["The spectrum is that of independent particles, without local fields or spin–orbit coupling. The free electrons' damping isn't calculated, but taken as 0.1 eV. The transitions between bands are smeared by 0.1 eV, and their lifetimes, which would smooth peaks and dips, are left out.", "A reflectance is a flat surface's at normal incidence, and the colour is that of its mirror reflection in daylight. They and ε are means over polarisations. The film is free-standing and has that mean ε, and the sunlight is AM1.5G. The sphere is far smaller than the wavelength, and a value for a range is a mean over photon energy. The dip is the lowest clear local minimum from 390 to 750 nm, and its place is only rough.", "The lowest plasmon is taken as the first energy at which ε₁ rises through zero with an ε₂ under 2, or under 5 if that zero is sharp. The strongest peak of energy loss can lie far higher."], "structure": {"cell": {"a": 4.864}, "sites": [["Y", "1a", 0, 0, 0], ["Y", "3c", 0, 0.5, 0.5], ["O", "1b", 0.5, 0.5, 0.5], ["N", "3d", 0.5, 0, 0]], "relaxed_in": "r²SCAN", "starting_structure": "a calculated one from the Open Quantum Materials Database"}, "values": {"unscreened_plasma_energy_of_free_electrons_eV": 4.41, "lowest_plasmon_eV": 1.86, "interband_onset_eV": null, "width_of_clear_window_above_plasmon_eV": 0.69, "reflectance_percent": {"450 nm": 16, "550 nm": 7, "633 nm": 3, "650 nm": 8}, "permittivity_at_633_nm": {"ε1": 0.72, "ε2": 0.52}, "dip_in_reflectance": {"wavelength_nm": 610, "reflectance_percent": 1}, "interband_ε2": {"0.5 eV": 17, "0.75 eV": 3.4, "1 eV": 1.3, "1.25 eV": 0.57, "1.5 eV": 0.48, "2 eV": 0.24, "3 eV": 2.4, "5 eV": 3.4}, "colour_CIELAB": {"L*": 31, "a*": -2, "b*": -27, "C*": 27}, "sunlight_absorbed_by_an_opaque_piece_percent": 50, "daylight_through_a_10_nm_film_percent": 93, "absorption_of_a_small_sphere_in_water_um2_per_um3": {"400 to 700 nm": 6.2, "700 to 1350 nm": 38}, "mean_interband_ε2_from_800_to_2500_nm": 2.9}, "ground_state": {"method": "r²SCAN", "program": "dft", "energy_above_hull_meV_per_atom": 14, "magnetic_order": "none"}, "notes_on_the_results": {"notes": ["With the transitions between bands, the lowest plasmon lies at 1.86 eV, where the mean ε₁ rises through zero and ε₂, with the free electrons' part, is 0.62.", "The mean ε₂ of the transitions between bands is already over 1 at 0.3 eV, the lowest energy that is looked at, so no onset is given. But it falls under 1 higher up. Counting only energies below 5 eV, it stays there longest from 1.08 eV, and that stretch ends at 2.55 eV. It stays under 1 from the plasmon up to 2.55 eV, which is a clear window of 0.69 eV.", "Between 0.5 and 5 eV, a small sphere of it in water absorbs with its most prominent peak at 1.52 eV, where its cross-section for each volume is 160 μm² per μm³ and ε is −3.5 + 1.0i. The sphere's plasmon needs ε₁ near −3.5 and a small ε₂."]}, "run_times": {"this_property": ["r²SCAN single point with independent-particle optics (8 atoms, 500 k-points, 91 bands, k·p interpolation between the k-points): 29 s on 4 vCPUs (AMD EPYC)."]}}